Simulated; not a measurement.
{"formula": "Ba2NbO4", "space_group": "I4/mmm", "property": "surface energy and work function", "of": {"face": "(1 0 3)", "terminations": ["O, with O at 0.11 Å and Ba at 1.33 Å beneath it as cut", "O, with Ba at 1.22 Å beneath it as cut"]}, "method": {"name": "r²SCAN on a slab", "program": "dft", "known_error": "In our r²SCAN tests on four faces of Fe and Ni, work functions were 0.25 to 1.0 eV too low, and Fe's mean surface energy matched measurement; other magnets' are untested."}, "notes": ["Those differ slightly, which adds to the error of any difference between the runs, and can by itself fail a check.", "The slab was started in the crystal's magnetic order, and no other was tried at the face.", "The surface stress is rough: in our test on one face of a metal, it went from 0.8 to 1.9 N/m with the mesh and the thickness.", "The cut parts a slightly buckled plane of atoms, and a face that ends in the whole plane can have very different values.", "The cut breaks 26.8 Ba–O (2.68 to 2.90 Å) and 2.7 Nb–O (2.05 Å) bonds per nm², for the two new faces together.", "The slab's two sides differ, so its energy and stress are their means, and any pair of numbers is in the order of the terminations.", "The slab is bare and stoichiometric. A learned potential (PET-OMat) chose its cut and starting positions, from which r²SCAN relaxed it, with its middle held. A reconstruction may have been missed, and no other thickness was tried.", "The remaining notes are on the crystal's structure and ground state.", "Without a U, r²SCAN can turn an insulating oxide or halide with moments into a metal.", "r²SCAN can give a metal moments that are too large, or that the real one lacks, and can choose the wrong order."], "values": {"mean_surface_energy_J_per_m2": 1.0, "work_function_eV": [3.36, 3.06], "mean_tensile_surface_stress_averaged_over_directions_N_per_m": -0.5, "outer_atoms_move_out_from_slab_middle_A": [{"O": -0.29}, {"O": -0.32}]}, "structure": {"cell": {"a": 4.094, "c": 13.45}, "sites": [["Ba", "4e", 0, 0, 0.3535], ["Nb", "2a", 0, 0, 0], ["O", "4c", 0, 0.5, 0], ["O", "4e", 0, 0, 0.1543]], "relaxed_in": "r²SCAN", "starting_structure": "a calculated one from the Alexandria database", "slab": {"atoms": 56, "thickness_A": 12.1, "surface_cell": {"a": 4.09, "b": 18.21, "gamma": 90.0}}}, "ground_state": {"method": "r²SCAN", "program": "dft", "energy_above_hull_meV_per_atom": 6, "magnetic_order": "antiferromagnetic"}, "notes_on_the_results": {"notes": ["Another cut of this face gives 0.97 J/m²."]}, "run_times": {"this_property": ["The learned potential PET-OMat, first guess at the structure, which DFT may not use (14 atoms): 10 s on 4 vCPUs (AMD EPYC).", "The learned potential PET-OMat, screening and relaxations of candidate slabs, 3 runs (at most 96 atoms): from 1.7 min (1 face) to 5.7 min (13 faces) on 16 vCPUs (AMD EPYC), summing to 9.3 min.", "r²SCAN relaxation in a fixed cell, 2 runs (14 atoms, 81 k-points, spin-polarised, cell with vacuum): 7.9 min (6 steps) and 13 min (7 steps) on 4 vCPUs.", "r²SCAN single point (14 atoms, 196 k-points, spin-polarised, cell with vacuum): 21 min on 4 vCPUs (Intel Xeon Platinum 8259CL).", "r²SCAN single point (14 atoms, 980 k-points, spin-polarised): 25 s on 4 vCPUs (AMD EPYC 9R45).", "r²SCAN relaxation in a fixed cell, 3 runs (spin-polarised, cell with vacuum): from 3.2 min (42 atoms, 27 k-points, 8 steps) to 20 min (56 atoms, 18 k-points, 7 steps) on 16 vCPUs, summing to 33 min.", "r²SCAN relaxation in a fixed cell (42 atoms, 27 k-points, spin-polarised, cell with vacuum, 7 steps): 9 s on one H100 GPU.", "r²SCAN single point, 6 runs (spin-polarised): from 30 s (14 atoms, 952 k-points) to 13 min (56 atoms, 42 k-points, cell with vacuum) on 16 vCPUs, summing to 30 min.", "Together these used 22 vCPU-hours and 9 s of an H100.", "These runs were for 5 cuts of its faces together."]}}